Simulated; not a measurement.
{"formula": "HfCoB4", "space_group": "Cmmm", "property": "magnetic ground state among collinear orders", "method": {"name": "r²SCAN", "program": "dft", "known_error": "On metals of V to Ni other than oxides and halides in our tests, it told rightly whether a magnet has a net moment or is an antiferromagnet in 82 of 96, made strong magnets' net moments 14% too large on average, and gave moments to 13 of 22 that have no magnetic order. Its competing phases and elements may have used any of our builds. Put on one zero, their energies agreed within 0.13 meV per atom in nine of ten, but about one magnetic run in fifty ended in another state."}, "notes": ["The moments are spins alone, and a site's is that within a sphere whose radius is about 0.4 of its atom's shortest bond.", "The values with spin–orbit coupling rest on a further run, with no atom moved and the spins started along c. All the others leave it out.", "r²SCAN puts the magnetic metals Cr, Fe and Co too low in energy beside many of their compounds, so one that has been made can seem unstable, most of all where that element is among its competing phases.", "Plain r²SCAN's moments in the antiferromagnetic metals that we tested were about right where the measured ones are large, but 1 to 2 μB too high where those are about 2 μB or less. Plain r²SCAN also gives moments, small or large, to many metals that have no magnetic order."], "caution": "Some of these results are doubtful; see the notes after them.", "structure": {"cell": {"a": 7.095, "b": 9.037, "c": 3.209}, "sites": [["Hf", "4i", 0, 0.1985, 0], ["Co", "4g", 0.3201, 0, 0], ["B", "4h", 0.1213, 0, 0.5], ["B", "4j", 0, 0.4068, 0.5], ["B", "8q", 0.225, 0.3419, 0.5]], "relaxed_in": "r²SCAN", "starting_structure": "a calculated one, made by putting other elements into a structure from the Materials Project or the Crystallography Open Database and relaxing it with the learned potential PET-OMat"}, "values": {"magnetic_order": "antiferromagnetic", "kind_of_order_is_decided_in_this_method": false, "net_moment_μB_per_formula_unit": 0.0, "site_moments_μB": {"Co": [0.43, -0.43]}, "with_spin_orbit": {"sizes_of_spin_moments_μB": {"Co": 0.39}}, "without_it_on_the_same_k_points": {"sizes_of_spin_moments_μB": {"Co": 0.4}}, "list_of_orders": [{"order": "spins opposed in all of the Co–Co pairs at 2.55 Å, all at 3.20 Å and none at 4.63 Å", "energy_meV_per_magnetic_atom": -3.1}, {"order": "the ground state's order (spins opposed in all of the Co–Co pairs at 2.55 Å, all at 3.20 Å and all at 4.63 Å)", "energy_meV_per_magnetic_atom": -3.0}, {"order": "parallel spins (0.2 μB on Co)", "energy_meV_per_magnetic_atom": -2.6}, {"order": "no moments", "energy_meV_per_magnetic_atom": 0}]}, "ground_state": {"method": "r²SCAN", "program": "dft", "energy_above_hull_meV_per_atom": 24}, "notes_on_the_results": {"notes": ["By their coarse meshes of k-points, the list's energies can be several meV off.", "The magnetic order is undecided, since the lowest states are too close to rank with confidence. One of them has a net moment of 0.3 μB per formula unit, and the values are for another. Spins are opposed in all of the Co–Co pairs at 2.55 Å and in all at 3.21 Å. DFT often gives a metal weak moments that the real one lacks, so this one's may not be real.", "This is the lowest state found from 13 collinear starts. The list's distances and energies, per Co, are from rougher runs with fewer k-points, on the structure relaxed from parallel spins. With the two compared states relaxed and with the full k-points, this state lies 1.3 meV per Co below parallel spins. The order that is lowest in the list has no final run to set against this one, so the pattern of the opposed spins is in doubt."]}}